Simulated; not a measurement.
{"formula": "K6Na3GaP4", "space_group": "P6_3/mmc", "property": "refractive index and optical absorption", "method": {"name": "r²SCAN+rVV10 by independent particles, moved to HSE06's gap, without excitons, local fields, phonons or spin–orbit coupling", "program": "dft", "known_error": "In our tests on 54 crystals with direct gaps over 1.2 eV, it missed the refractive index measured below the gap by 3% on average, while Abbe numbers were about a quarter too high, and absorption near the edge was often only half the measured."}, "notes": ["The onsets share the error of HSE06's gap. In our tests on 150 semiconductors to which it gave 1 to 4 eV, HSE06 missed the measured gap by 0.3 eV on average, and was up to about 1 eV too narrow in ionic ones.", "The remaining notes are on the crystal's structure and ground state.", "The gap in r²SCAN+rVV10 is typically 20 to 30% too narrow, by our tests."], "caution": "Some of these results are doubtful; see the notes after them.", "structure": {"cell": {"a": 9.316, "c": 9.767}, "sites": [["K", "12k", 0.2081, 0.4162, 0.545], ["Na", "6h", 0.1183, 0.2366, 0.25], ["Ga", "2c", "1/3", "2/3", 0.25], ["P", "2a", 0, 0, 0], ["P", "6h", 0.477, 0.954, 0.25]], "relaxed_in": "r²SCAN+rVV10", "starting_structure": "a guess, made by putting other elements into another crystal's structure, and relaxing or resizing it with learned potentials"}, "values": {"refractive_index_at_long_wavelengths": 2.42, "electronic_permittivity": 5.85, "refractive_index_at_589_nm": 2.86, "refractive_index_at_589_nm_by_polarisation": {"across c": 3.02, "along c": 2.51}, "birefringence_at_long_wavelengths": 0.259, "birefringence_at_589_nm": 0.51, "abbe_number": null, "onset_of_direct_absorption_at_1_per_μm_eV": 1.88, "onset_above_band_gap_eV": 0.17, "onset_of_direct_absorption_at_10_per_μm_eV": 2.57, "direct_absorption_at_589_nm_per_μm": 3.6, "efficiency_of_an_ideal_solar_cell_0.5_μm_thick_by_direct_absorption_percent": 22.7}, "ground_state": {"method": "r²SCAN+rVV10", "program": "dft", "energy_above_hull_meV_per_atom": 0, "magnetic_order": "none"}, "notes_on_the_results": {"notes": ["Every transition is moved up by 0.28 eV, which makes the least direct gap 1.74 eV, as in HSE06. The band gap in HSE06 is 1.71 eV, and without phonons nothing is absorbed between the two.", "The transition across r²SCAN+rVV10's least direct gap, at Γ, is weak: its Kane energy 2|p|²/m is 0.22 eV, as a mean over polarisations (0.00 across c and 0.67 along c). The first transition at that point whose mean Kane energy is 1 eV or more lies 0.13 eV higher.", "Some polarisation reaches 1 per μm at 1.87 eV, and at 2.52 eV all of them do, a spread of 0.64 eV. By axis, it is first reached at 1.87 eV across c and 2.52 eV along c.", "Up to 9 eV, the mean ε₂, smoothed by 0.1 eV, has peaks of 7.0 at 3.3 eV and 9.4 at 4.7 eV.", "Light of 589 nm lies above the direct gap, so the index there is the real part of a complex one, which we haven't tested and which can change fast with the wavelength. The mean index rises by 0.3944 from 656 to 486 nm, for an Abbe number of 4.7, which doesn't count, since the crystal absorbs at or near those wavelengths.", "Sunlight (AM1.5G) offers 22.1 mA/cm² above the band gap of 1.71 eV, of which a film 500 nm thick on a mirror, with no reflection at its front, absorbs 17.5. With only the radiative loss of a perfect absorber with that gap, a film's efficiency would be 22.7%."]}, "run_times": {"this_property": ["HSE06 single point with band energies (28 atoms, 3×3×3 k-mesh, bands at 4 k-points): 52 s on 32 vCPUs (Intel Xeon).", "r²SCAN+rVV10 single point with independent-particle optics (28 atoms, 3×3×3 k-mesh, 246 bands, k·p interpolation between the k-points): 3.6 min on 4 vCPUs (Intel Xeon).", "r²SCAN+rVV10 single point with independent-particle optics (28 atoms, 3×3×3 k-mesh, 1 k-point for the optics, 42 empty bands): 90 s on 4 vCPUs (Intel Xeon).", "Together these used 48 vCPU-minutes."]}}